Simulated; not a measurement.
{"material": "ZnO with Mg on 16.7% of the cation sites, stress-free", "wanted": "its permittivity, stiffness and piezoelectric constants", "series": ["ZnO with n Mg on cation sites, in a cell of 48 formula units, stress-free: the number n changes", "Wurtzites with 8 Mg on cation sites, in a cell of 48 formula units, stress-free: the host changes", "ZnO with 8 X on cation sites, in a cell of 48 formula units, stress-free: the element X changes"], "method": "Plane-wave PAW DFT in our DFT code, at 0 K, in a neutral periodic cell of 48 formula units, Zn40Mg8O48, with a smooth cutoff centred at 570 eV (510 in HSE06). Structures were searched with the learned potential PET-MAD, and relaxed on the forces of r²SCAN+rVV10. The cations are in one fixed quasi-random arrangement. The cell's a and c are relaxed, and it keeps its hexagonal shape. Values in r²SCAN, PBEsol, LDA and HSE06 are each relaxed again in that functional, on its own lattice. Gaps are between the last filled and the first empty level on four k-points that include Γ, after a search for lower electronic states. Optical permittivities and Born charges are by perturbation theory, on k-points that our DFT code refines. The ions' harmonic response, the stiffness and the Berry phases are by finite differences on a shifted 2×2×2 k-mesh, and in HSE06 on those four points.", "definitions": "Permittivities are relative and at fixed strain, stiffnesses are at fixed field, and piezoelectric constants are the proper ones. All are those of one domain, with no part from moving walls, hopping defects or a change of phase. Axis 3 is c, from a cation to the anion that it bonds along c, and the tensors are averaged about it. d33f = e33/C33 and e31f = e31 − e33·C13/C33 are a clamped film's, kt² = e33²/(e33² + ε₀·ε33·C33), and the sound speed is the longitudinal one at open circuit. The effective polar frequency is that at which one vibration with all the Born charges' strength would give the ions' part of the permittivity. The shifts are means along axis 3, for a field or a strain along it, and linearity is tested only there. Coordinations are Hoppe's effective ones.", "known_errors": ["Mean errors of r²SCAN+rVV10 against measurements at room temperature, with marks that were set beforehand: undoped wurtzites' stiffness, 5% on 15 values (mark 10%); undoped wurtzites' piezoelectric constants, 17% on 6 values (mark 20%); undoped wurtzites' static permittivity, 8% on 5 values (mark 15%); d33 in wurtzite alloys other than AlScN, 57% on 4 values (mark 30%), which misses; their gain in d33, 37% on 6 changes with doping (mark 50%); wurtzites' optical permittivity, 12% on 11 values (mark 10%) and 37% on 5 changes with doping (mark 50%), which misses.", "For ZnO and its alloys alone, the sizes were off by these amounts: static permittivity +12 to +18% (2 values); constants e +9 to +43% (3 values); constants d +71 to +122% (2 values); stiffness −19 to +14% (5 values); optical permittivity +13 to +20% (7 values).", "Most alloys' measured values are films' or resonators', and laboratories differ by up to about half, so that error may not all be the method's. Strained films, GaN's piezoelectric constants and hosts other than AlN, GaN and ZnO weren't checked against measurements.", "Against denser k-meshes, in three alloys, the semilocal permittivities, stiffnesses and e33 moved by 0.2% at most, and the shears' e by under 2%.", "In 8 polar cells VASP, along our DFT code's patterns of shifts, differed on average by 12.6% in the ions' part of ε33, 1.2% in e33 and 0.3% in C33.", "In 12 nitride alloys, the standard deviation between two or three quasi-random arrangements was 0 to 8% in e33, 1 to 12% in d33f and 0 to 5% in ε33."], "phases": {"wurtzite": {"static_permittivity_33": {"r²SCAN+rVV10": 8.8, "r²SCAN": 8.92, "PBEsol": 9.79, "LDA": 9.17, "HSE06": 8.53}, "static_permittivity_11": {"r²SCAN+rVV10": 7.92, "r²SCAN": 8.0, "PBEsol": 8.84, "LDA": 8.33, "HSE06": 7.56}, "optical_permittivity_33": {"r²SCAN+rVV10": 4.04, "r²SCAN": 4.0, "PBEsol": 4.65, "LDA": 4.51, "HSE06": 3.57}, "optical_permittivity_11": {"r²SCAN+rVV10": 3.97, "r²SCAN": 3.93, "PBEsol": 4.55, "LDA": 4.42, "HSE06": 3.52}, "e33_C_per_m2": {"r²SCAN+rVV10": 1.38, "r²SCAN": 1.32, "PBEsol": 1.3, "LDA": 1.37, "HSE06": 1.23}, "e31_C_per_m2": {"r²SCAN+rVV10": -0.66, "r²SCAN": -0.63, "PBEsol": -0.64, "LDA": -0.68, "HSE06": -0.58}, "e15_C_per_m2": {"r²SCAN+rVV10": -0.51, "r²SCAN": -0.48, "PBEsol": -0.48, "LDA": -0.52, "HSE06": -0.43}, "d33_pm_per_V": {"r²SCAN+rVV10": 13.6, "r²SCAN": 12.6, "PBEsol": 12.9, "LDA": 12.8, "HSE06": 10.9}, "d31_pm_per_V": {"r²SCAN+rVV10": -6.6, "r²SCAN": -6.0, "PBEsol": -6.3, "LDA": -6.3, "HSE06": -5.2}, "d15_pm_per_V": {"r²SCAN+rVV10": -12.9, "r²SCAN": -11.9, "PBEsol": -12.7, "LDA": -13.1, "HSE06": -9.7}, "d33f_pm_per_V": {"r²SCAN+rVV10": 6.54, "r²SCAN": 6.28, "PBEsol": 6.38, "LDA": 6.13, "HSE06": 5.89}, "e31f_C_per_m2": {"r²SCAN+rVV10": -1.41, "r²SCAN": -1.32, "PBEsol": -1.31, "LDA": -1.41, "HSE06": -1.18}, "thickness_coupling_kt2_percent": {"r²SCAN+rVV10": 10.4, "r²SCAN": 9.5, "PBEsol": 8.7, "LDA": 9.4, "HSE06": 8.8}, "C33_GPa": {"r²SCAN+rVV10": 211, "r²SCAN": 210, "PBEsol": 204, "LDA": 223, "HSE06": 209}, "C11_GPa": {"r²SCAN+rVV10": 209, "r²SCAN": 208, "PBEsol": 200, "LDA": 217, "HSE06": 211}, "C12_GPa": {"r²SCAN+rVV10": 129, "r²SCAN": 124, "PBEsol": 120, "LDA": 133, "HSE06": 118}, "C13_GPa": {"r²SCAN+rVV10": 114, "r²SCAN": 109, "PBEsol": 106, "LDA": 119, "HSE06": 102}, "C44_GPa": {"r²SCAN+rVV10": 39, "r²SCAN": 41, "PBEsol": 38, "LDA": 40, "HSE06": 45}, "sound_speed_along_c_km_per_s": {"r²SCAN+rVV10": 6.67, "r²SCAN": 6.65, "PBEsol": 6.52, "LDA": 6.72, "HSE06": 6.64}, "gap_eV": {"r²SCAN+rVV10": 1.62, "r²SCAN": 1.67, "PBEsol": 1.11, "LDA": 1.2, "HSE06": 2.91}, "lattice_constants_A": {"r²SCAN+rVV10": [3.232, 5.179], "r²SCAN": [3.241, 5.194], "PBEsol": [3.236, 5.198], "LDA": [3.195, 5.138], "HSE06": [3.252, 5.203]}, "what_explains_them_in_r²SCAN+rVV10": {"c_over_a": 1.603, "mean_u": 0.3812, "least_and_most_buckling_of_a_column_A": [0.61, 0.62], "volume_per_cation_site_A3": 23.42, "density_g_per_cm3": 5.285, "by_element": {"Zn": {"coordination": 4.0, "bond_A": 1.969, "bader_charge_e": 1.28, "born_charge_11_33_e": [2.05, 2.1], "shift_against_O_pm_per_MV_per_cm": 0.3, "shift_against_O_pm_per_percent_of_strain": 1.36}, "Mg": {"coordination": 4.0, "bond_A": 1.959, "bader_charge_e": 1.74, "born_charge_11_33_e": [1.9, 1.97], "shift_against_O_pm_per_MV_per_cm": 0.25, "shift_against_O_pm_per_percent_of_strain": 1.48}, "O": {"coordination": 4.0, "bond_A": 1.967, "bader_charge_e": -1.36, "born_charge_11_33_e": [-2.02, -2.08]}}, "effective_polar_frequency_11_33_per_cm": [423, 395], "ions'_part_of_the_permittivity_33": {"linear": 4.76, "between fields of ±1 MV/cm": 4.76}, "with_the_ions_clamped": {"e33_C_per_m2": -0.59, "C33_GPa": 304}, "ions'_part_of_e33_C_per_m2": {"linear": 1.97, "between strains of ±0.5%": 1.97}}}}, "changes": {"from": "ZnO, stress-free", "the wurtzite phase's static permittivity along c": {"r²SCAN+rVV10": -0.72, "r²SCAN": -0.73, "PBEsol": -1.07, "LDA": -0.94, "HSE06": -0.51, "methods_agree_on_the_sign": "yes"}, "the wurtzite phase's e33, in C/m²": {"r²SCAN+rVV10": 0.05, "r²SCAN": 0.06, "PBEsol": 0.05, "LDA": 0.05, "HSE06": 0.07, "methods_agree_on_the_sign": "yes"}, "the wurtzite phase's d33 with its plane clamped, in pm/V": {"r²SCAN+rVV10": 0.59, "r²SCAN": 0.57, "PBEsol": 0.63, "LDA": 0.62, "HSE06": 0.59, "methods_agree_on_the_sign": "yes"}, "the wurtzite phase's thickness coupling kt², in %": {"r²SCAN+rVV10": 1.8, "r²SCAN": 1.7, "PBEsol": 1.8, "LDA": 1.9, "HSE06": 1.7, "methods_agree_on_the_sign": "yes"}, "the wurtzite phase's C33, in GPa": {"r²SCAN+rVV10": -12, "r²SCAN": -11, "PBEsol": -13, "LDA": -16, "HSE06": -10, "methods_agree_on_the_sign": "yes"}}, "r²SCAN+rVV10_structure_of_the_wurtzite_phase": {"cell_A": [[9.695, 0.0, 0.0], [0.0, 11.195, 0.0], [0.0, 0.0, 10.358]], "fractional_positions": {"Zn": "0.0001 0.9997 0.9991; 0.1668 0.2499 0.9995; 0.9995 0.1665 0.2495; 0.1664 0.4168 0.2498; 0.9996 0.9996 0.4994; 0.1665 0.2503 0.4993; 0.0003 0.1674 0.7495; 0.1688 0.4173 0.7495; 0.0012 0.5003 0.0002; 0.1663 0.7502 0.0003; 0.0000 0.6673 0.2493; 0.1651 0.9168 0.2500; 0.9991 0.4989 0.4998; 0.1661 0.7504 0.5000; 0.0000 0.6671 0.7490; 0.1666 0.9170 0.7496; 0.3332 0.9999 0.0010; 0.5006 0.2508 0.0002; 0.3333 0.1677 0.2502; 0.5013 0.4164 0.2513; 0.5002 0.2497 0.4996; 0.3339 0.1652 0.7500; 0.3341 0.4995 0.0028; 0.4985 0.7508 0.0010; 0.5013 0.9164 0.2504; 0.5006 0.7498 0.5007; 0.4989 0.9160 0.7503; 0.8329 0.2494 0.9996; 0.6674 0.1651 0.2502; 0.6668 0.9991 0.5009; 0.8332 0.2504 0.5005; 0.6663 0.1671 0.7498; 0.8338 0.4177 0.7511; 0.6654 0.4997 0.0014; 0.8346 0.7505 0.9998; 0.8332 0.9167 0.2497; 0.6683 0.5002 0.5011; 0.8325 0.7493 0.4998; 0.6669 0.6670 0.7509; 0.8343 0.9164 0.7501", "Mg": "0.3333 0.0000 0.4987; 0.4995 0.4162 0.7494; 0.3325 0.6685 0.2502; 0.3325 0.5002 0.4997; 0.3323 0.6662 0.7505; 0.6665 0.9999 0.9987; 0.8331 0.4158 0.2485; 0.6663 0.6673 0.2485", "O": "0.9995 0.0002 0.1898; 0.1664 0.2501 0.1902; 0.9997 0.1666 0.4403; 0.1668 0.4169 0.4407; 0.0000 0.0005 0.6902; 0.1674 0.2501 0.6904; 0.0001 0.1667 0.9401; 0.1676 0.4168 0.9406; 0.9993 0.4999 0.1908; 0.1666 0.7503 0.1906; 0.9997 0.6662 0.4405; 0.1669 0.9171 0.4406; 0.0006 0.4998 0.6906; 0.1671 0.7500 0.6909; 0.0003 0.6666 0.9398; 0.1670 0.9168 0.9403; 0.3333 0.0001 0.1920; 0.5007 0.2500 0.1909; 0.3333 0.1662 0.4407; 0.4998 0.4172 0.4426; 0.3332 0.9995 0.6883; 0.4998 0.2502 0.6907; 0.3338 0.1665 0.9408; 0.4997 0.4168 0.9391; 0.3340 0.5012 0.1934; 0.4995 0.7496 0.1915; 0.3330 0.6663 0.4402; 0.4997 0.9167 0.4412; 0.3349 0.5009 0.6893; 0.4990 0.7490 0.6916; 0.3329 0.6661 0.9405; 0.5000 0.9171 0.9409; 0.6668 0.9995 0.1883; 0.8331 0.2499 0.1904; 0.6670 0.1659 0.4408; 0.8331 0.4163 0.4383; 0.6666 0.9997 0.6918; 0.8333 0.2508 0.6909; 0.6664 0.1661 0.9405; 0.8334 0.4169 0.9421; 0.6675 0.5005 0.1918; 0.8328 0.7499 0.1905; 0.6664 0.6664 0.4385; 0.8331 0.9162 0.4403; 0.6663 0.4999 0.6918; 0.8330 0.7500 0.6903; 0.6664 0.6670 0.9421; 0.8328 0.9170 0.9405"}}, "run_times": ["one phase's search with PET-MAD, and its r²SCAN+rVV10 relaxations in our DFT code (96 atoms): 92 s on 4 vCPUs (AMD EPYC).", "one phase's search with PET-MAD, and its r²SCAN+rVV10 relaxations in our DFT code (96 atoms): 80 s on 8 vCPUs (AMD EPYC).", "r²SCAN+rVV10 relaxations and responses to fields and strains, for 1 phase, in our DFT code (96 atoms): 5,002 s on 8 vCPUs (AMD EPYC).", "the phases relaxed again in r²SCAN, in our DFT code, with steps from PET-MAD (96 atoms): 43 s on 4 vCPUs (AMD EPYC).", "r²SCAN relaxations and responses to fields and strains, for 1 phase, in our DFT code (96 atoms): 76 s on one H100.", "the phases relaxed again in PBEsol, in our DFT code, with steps from PET-MAD (96 atoms): 39 s on 4 vCPUs (AMD EPYC).", "PBEsol relaxations and responses to fields and strains, for 1 phase, in our DFT code (96 atoms): 67 s on one H200.", "the phases relaxed again in LDA, in our DFT code, with steps from PET-MAD (96 atoms): 51 s on 4 vCPUs (AMD EPYC).", "LDA relaxations and responses to fields and strains, for 1 phase, in our DFT code (96 atoms): 61 s on one H200.", "HSE06 relaxations and responses to fields and strains, for 1 phase, in our DFT code (96 atoms): 207 s on one H200."]}